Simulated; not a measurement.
{"formula": "GdTaC2", "space_group": "R-3m", "property": "band gap", "method": {"name": "HSE06, without phonons or spin–orbit coupling", "program": "dft", "known_error": "In our tests HSE06 closed several narrow gaps, of up to 0.3 eV, and an optical one of 0.75 eV. A zero can also be false where the real crystal has a lower symmetry."}, "notes": ["The remaining notes are on the crystal's structure and ground state.", "r²SCAN can choose the wrong magnetic order in a metal."], "caution": "The crystal's structure or ground state is in some doubt; see the notes after the results.", "structure": {"cell": {"a": 3.306, "c": 16.963}, "sites": [["Gd", "3a", 0, 0, 0], ["Ta", "3b", 0, 0, 0.5], ["C", "6c", 0, 0, 0.2378]], "relaxed_in": "r²SCAN", "starting_structure": "a calculated one, made by putting other elements into a structure from the Materials Project or the Crystallography Open Database and relaxing it with the learned potential PET-OMat"}, "values": {"band_gap_eV": 0.0}, "ground_state": {"method": "r²SCAN", "program": "dft", "energy_above_hull_meV_per_atom": 0, "band_gap_eV": 0.0, "band_gap_with_spin_orbit_eV": 0.0, "magnetic_order": "antiferromagnetic", "kind_of_order_is_decided_in_this_method": false}, "notes_on_the_results": {"notes": ["The remaining notes are on the crystal's structure and ground state.", "The magnetic order is undecided, since the lowest states are too close to rank with confidence."]}, "run_times": {"this_property": ["HSE06 single point with band energies, 2 runs (16 atoms, 64 k-points, bands at 6 k-points, spin-polarised): 2.0 min each on 16 vCPUs (Intel Xeon).", "PBEsol+U single point, 2 runs (16 atoms, 25 k-points, spin-polarised): 12 to 14 s each on 4 vCPUs (Intel Xeon).", "PBEsol+U search for the lowest filling of the orbitals (16 atoms, 25 k-points, spin-polarised, light settings): 36 s on 4 vCPUs (Intel Xeon).", "Together these used 69 vCPU-minutes."]}}